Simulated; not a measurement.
{"formula": "SiOCl2", "space_group": "P-1", "property": "effective masses", "method": {"name": "r²SCAN+rVV10 without spin–orbit coupling or phonons, as the bare bands' conductivity masses, averaged over each edge's carriers at 300 K", "program": "The DFT code and BoltzTraP2 26.3.1"}, "notes": ["A carrier's mass is the harmonic mean over directions.", "The distance to the next band is the least at one k-point, among the states within 0.1 eV of the edge.", "Coordinates of k are in the reciprocal axes of the conventional cell.", "The remaining notes are on the crystal's structure and ground state.", "In a crystal of molecules, the gap in r²SCAN+rVV10 was typically 35 to 45% narrower than by G₀W₀ in our tests."], "caution": "Some of these results are doubtful; see the notes after them.", "structure": {"cell": {"a": 5.906, "b": 8.032, "c": 8.078, "alpha": 77.87, "beta": 81.7, "gamma": 72.67}, "sites": [["Si", "2i", 0.0241, 0.3234, 0.2529], ["Si", "2i", 0.1152, 0.6859, 0.1135], ["O", "2i", 0.043, 0.6891, 0.9289], ["O", "2i", 0.1078, 0.5007, 0.2354], ["Cl", "2i", 0.1185, 0.1132, 0.7852], ["Cl", "2i", 0.265, 0.6663, 0.578], ["Cl", "2i", 0.2921, 0.111, 0.3325], ["Cl", "2i", 0.4471, 0.7149, 0.0945]], "relaxed_in": "r²SCAN+rVV10", "starting_structure": "a measured one from the Crystallography Open Database"}, "values": {"electron_mass_mₑ": 0.55, "electron_masses_by_direction_mₑ": {"at 20° from the normal to the bc plane": 0.45, "at 13° from [01−1]": 0.59, "at 14° from [111]": 0.65}, "electron_density_of_states_mass_mₑ": 0.54, "effective_density_of_conduction_states_at_300_K_per_cm3": 1e+19, "conduction_bottom_at": "Γ", "distance_to_the_next_conduction_band_eV": 1.07, "hole_mass_mₑ": 4.1, "hole_masses_by_direction_mₑ": {"at 19° from [10−1]": 2.1, "at 7° from [1−10]": 4.9, "at 12° from [111]": 19}, "hole_density_of_states_mass_mₑ": 6.0, "effective_density_of_valence_states_at_300_K_per_cm3": 3.7e+20, "valence_top_at": "zone-boundary point k = (0, 0.5, 0.5)", "distance_to_the_next_valence_band_eV": 0.11}, "ground_state": {"method": "r²SCAN+rVV10", "program": "dft", "energy_above_hull_meV_per_atom": 16, "magnetic_order": "none"}, "notes_on_the_results": {"notes": ["The remaining notes are on the crystal's structure and ground state.", "An estimate puts this formula's other structure higher. It rests on a stored DFT result in the DFT code's r²SCAN+D4, shifted by a fit to the scale of the DFT code's r²SCAN+rVV10. Only the shift depends on a structure that a learned potential relaxed."], "on_the_method": {"known_error": "We have no test on crystals of molecules or on bands as narrow as its holes', whose masses depend strongly on the functional, and whose real carriers often hop as small polarons."}}, "run_times": {"this_property": ["r²SCAN+rVV10 single point with band energies, 6 runs (16 atoms, 36 k-points): from 10 s to 21 s (both of those: bands at 320 k-points) on 16 vCPUs, summing to 87 s.", "BoltzTraP2, band interpolation and Boltzmann transport (16 atoms, 8 bands, 605 irreducible k-points): 10 s on 4 vCPUs (AMD EPYC).", "Together these used 24 vCPU-minutes."]}}